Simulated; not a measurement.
{"formula": "Sr2Pd6BAs", "space_group": "R-3m", "property": "plasma frequency and Fermi velocity", "method": {"name": "r²SCAN", "program": "The DFT code and BoltzTraP2 26.3.1", "known_error": "In our tests on 28 metals, its plasma frequencies missed the measured ones by 13% in the median and were mostly too high, most of all in the magnets Fe and FeSn, at 1.7 and 2.6 times the measured."}, "notes": ["BoltzTraP2 interpolated the bands from 146 irreducible k-points. The sums over the Fermi surface are at 300 K, without spin–orbit coupling. The plasma frequency is Drude's, unscreened. All electrons are taken to have one mean free path λ, which isn't calculated. Correlations that make electrons heavier are left out."], "structure": {"cell": {"a": 5.909, "c": 18.382}, "sites": [["Sr", "6c", 0, 0, 0.222], ["Pd", "18h", 0.1592, 0.8408, 0.6067], ["B", "3a", 0, 0, 0], ["As", "3b", 0, 0, 0.5]], "relaxed_in": "r²SCAN", "starting_structure": "a calculated one from the Alexandria database"}, "values": {"plasma_frequency_eV": 2.92, "rms_fermi_velocity_1e5_m_per_s": 3.52, "resistivity_times_mean_free_path_1e-16_ohm_m2": 22.5, "lowest_plasma_frequency_eV": 2.54, "highest_plasma_frequency_eV": 3.57, "resistivity_times_mean_free_path_along_best_axis_1e-16_ohm_m2": 15.9, "resistivity_times_mean_free_path_along_worst_axis_1e-16_ohm_m2": 28.5}, "ground_state": {"method": "r²SCAN", "program": "dft", "energy_above_hull_meV_per_atom": 32, "magnetic_order": "none"}, "notes_on_the_results": {"notes": ["The plasma frequency is 2.54 eV in the ab plane and 3.57 along c, with a root mean square of 2.92. On their own k-mesh, these sums have 0.49 states per eV and atom at the Fermi level.", "The resistivity times λ is 28.5 × 10⁻¹⁶ Ω m² in the ab plane and 15.9 along c, with a harmonic mean of 22.5."]}, "run_times": {"this_property": ["r²SCAN single point with band energies (10 atoms, 245 k-points, bands at 55 k-points): 20 s on 4 vCPUs (AMD EPYC).", "r²SCAN single point with band energies, 2 runs (10 atoms, 245 k-points): 11 s (bands at 146 k-points) and 21 s (bands at 320 k-points) on 16 vCPUs (AMD EPYC).", "BoltzTraP2, band interpolation and Boltzmann transport, 2 runs (10 atoms, 5 bands): 3 s (55 irreducible k-points) and 3 s (146 irreducible k-points) on 4 vCPUs (AMD EPYC).", "Together these used 10 vCPU-minutes."]}}